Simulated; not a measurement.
{"formula": "MnCoP", "space_group": "Pnma", "property": "optical response and colour of a metal", "method": {"name": "r²SCAN", "program": "dft", "known_error": "In our tests on 21 metals, its reflectance near 633 nm missed the measured one by 4 percentage points in the median, but by 19 to 28 in copper, TiN and AuAl₂, and in an earlier test by 38 in VN."}, "notes": ["The spectrum is that of independent particles, without local fields or spin–orbit coupling. The free electrons' damping isn't calculated, but taken as 0.1 eV. The transitions between bands are smeared by 0.1 eV, and their lifetimes, which would smooth peaks and dips, are left out.", "A reflectance is a flat surface's at normal incidence, and the colour is that of its mirror reflection in daylight. They and ε are means over polarisations. The film is free-standing and has that mean ε, and the sunlight is AM1.5G. The sphere is far smaller than the wavelength, and a value for a range is a mean over photon energy.", "These are the figures of the magnetic order that is given, and can change much with that order. The plasma energy and colour can be far off if the moments are false.", "The lowest plasmon is taken as the first energy at which ε₁ rises through zero with an ε₂ under 2, or under 5 if that zero is sharp. The strongest peak of energy loss can lie far higher. Over 8 eV ε₁ often grazes zero, so the plasmon can be many eV wide, and another zero could have counted. Its energy hasn't been tested against measurement.", "The remaining notes are on the crystal's structure and ground state.", "r²SCAN can give a metal moments that are too large, or that the real one lacks, and can choose the wrong order.", "r²SCAN's large moments on Mn made several metals' volumes over 5% too large in our tests."], "structure": {"cell": {"a": 5.926, "b": 3.45, "c": 6.631}, "sites": [["Mn", "4c", 0.0263, 0.25, 0.1683], ["Co", "4c", 0.1412, 0.25, 0.5659], ["P", "4c", 0.2689, 0.25, 0.8748]], "relaxed_in": "r²SCAN", "starting_structure": "a measured one from the Crystallography Open Database"}, "values": {"unscreened_plasma_energy_of_free_electrons_eV": 2.14, "least_unscreened_plasma_energy_over_polarisations_eV": 2.06, "polarisation_of_plasmon_and_onset": "none, as they are those of the mean ε", "lowest_plasmon_eV": 22.67, "interband_onset_eV": null, "reflectance_percent": {"450 nm": 54, "550 nm": 53, "633 nm": 51, "650 nm": 51}, "permittivity_at_633_nm": {"ε1": 5.5, "ε2": 22}, "interband_ε2": {"0.5 eV": 28, "0.75 eV": 31, "1 eV": 32, "1.25 eV": 36, "1.5 eV": 31, "2 eV": 22, "3 eV": 13, "5 eV": 7.3}, "colour_CIELAB": {"L*": 77, "a*": -1, "b*": -1, "C*": 1}, "sunlight_absorbed_by_an_opaque_piece_percent": 46, "daylight_through_a_10_nm_film_percent": 21, "width_of_hyperbolic_range_eV": 0.0, "absorption_of_a_small_sphere_in_water_um2_per_um3": {"400 to 700 nm": 13, "700 to 1350 nm": 3.8}, "mean_interband_ε2_from_800_to_2500_nm": 32}, "ground_state": {"method": "r²SCAN", "program": "dft", "energy_above_hull_meV_per_atom": 0, "magnetic_order": "ferromagnetic"}, "notes_on_the_results": {"notes": ["The free electrons' plasma energy is 2.14 eV (2.1 along a, 2.1 along b and 2.2 along c). The mean ε₁ first rises through zero at 0.29 eV, but with an ε₂ of 41 that is too damped to count as a plasmon. The lowest zero that is sharp, or has little loss, is the plasmon at 22.67 eV.", "Up to 8 eV, the mean ε₂ of the transitions between bands has local peaks of 36 at 1.2 eV and 8.5 at 6.2 eV. It is already over 1 at 0.3 eV, the lowest energy that is looked at, so no onset is given. A clear window, in which it stays under 1 just above the plasmon, is looked for only where the plasmon lies under 5 eV.", "At 633 nm, by axis, ε is 7.7 + 15i along a, 5.8 + 20i along b and 3.1 + 30i along c. Depending on the polarisation, it reflects 43% along a, 50% along b and 58% along c, a contrast of 15 points.", "The absorption of a small sphere of it in water has no strong, clear peak between 0.5 and 5 eV, but rises to 51 μm² per μm³ by 5 eV. The sphere's plasmon needs ε₁ near −3.5 and a small ε₂.", "From 2.22 eV to 3.32 eV, ε₁ is negative for one polarisation and positive for another, and that is the widest of several such stretches. But to count as hyperbolic it has to be larger in size than ε₂ in both, and no such range is 0.05 eV wide. Within that stretch it comes nearest at 2.63 eV, where ε is 4.0 + 21i along a, 2.1 + 17i along b and −4.4 + 22i along c."]}, "run_times": {"this_property": ["r²SCAN single point with independent-particle optics (12 atoms, 660 k-points, 85 empty bands, spin-polarised): 27 min on 16 vCPUs (AMD EPYC)."]}}